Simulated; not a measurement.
{"material": "amorphous Al₅₁La₃₃Ta₁₆ oxide", "nominal_atomic_percent": {"Al": 19.17, "La": 12.41, "O": 62.41, "Ta": 6.02}, "how_its_cells_were_made": "The learned potential PET-MAD-S 1.6 cooled 6 melts of about 100 atoms (starting temperature 3500 to 3800 K) at 76 to 83 K/ps, with its pressure corrected to DFT's, to 45% of their starting temperature, and then to 300 K in a few ps. VASP, in r²SCAN+rVV10 without spin, then relaxed each glass's atoms and volume at 0 K. Springs kept the hot anions from pairing. So fast a quench leaves more disorder than a real glass has, and the composition may really crystallise or unmix.", "cell": "Number 5 of 6. One cell's values scatter about the glass's.", "atoms_in_the_cell": {"Al": 19, "La": 13, "O": 63, "Ta": 6}, "structure": {"method": "A learned potential's quench, last relaxed in r²SCAN+rVV10 by our DFT code.", "cubic_cell_side_angstrom": 11.078, "positions_angstrom": {"Al": [[10.02, 7.5, 5.54], [1.14, 10.23, 1.64], [4.72, 2.51, 10.76], [3.22, 7.64, 8.81], [0.77, 7.32, 2.81], [6.56, 6.1, 2.43], [9.46, 5.4, 3.62], [6.02, 0.83, 1.99], [3.92, 9.22, 5.94], [4.46, 4.05, 5.82], [7.71, 10.4, 10.73], [8.78, 8.02, 1.94], [9.24, 0.18, 1.7], [4.1, 9.45, 2.71], [10.35, 4.18, 6.11], [10.5, 6.41, 0.62], [5.67, 7.78, 0.17], [3.85, 6.67, 4.15], [10.27, 9.78, 4.02]], "La": [[7.29, 2.48, 4.89], [8.11, 3.31, 1.08], [3.24, 1.97, 3.11], [10.8, 1.33, 9.98], [10.92, 8.81, 9.67], [9.59, 5.37, 8.9], [3.49, 10.45, 10.55], [6.89, 9.32, 4.49], [3.47, 5.84, 1.09], [2.44, 3.76, 8.96], [4.45, 1.09, 7.33], [1.61, 6.3, 6.55], [6.22, 8.75, 8.19]], "O": [[2.35, 6.88, 3.34], [0.93, 5.85, 1.46], [0.34, 4.37, 7.48], [2.44, 3.98, 2.14], [0.72, 8.54, 1.53], [9.78, 1.75, 0.9], [7.84, 4.94, 2.95], [6.08, 6.16, 0.73], [7.06, 0.29, 9.41], [3.53, 5.47, 5.38], [7.49, 6.41, 8.12], [2.53, 6.04, 8.63], [4.47, 10.2, 8.62], [0.15, 8.25, 4.32], [8.99, 9.61, 2.72], [10.29, 3.76, 2.98], [3.45, 7.98, 7.05], [11.0, 10.93, 2.74], [4.96, 5.9, 3.09], [9.2, 9.12, 5.43], [9.23, 7.63, 0.32], [9.15, 1.16, 8.02], [0.93, 2.1, 2.35], [7.21, 7.7, 2.64], [2.12, 8.77, 9.54], [6.44, 2.73, 10.37], [6.59, 2.32, 7.35], [5.4, 10.1, 6.16], [10.0, 6.77, 2.58], [3.93, 4.05, 10.87], [2.71, 10.52, 5.97], [8.59, 6.58, 4.94], [1.67, 1.54, 7.71], [3.81, 1.63, 9.56], [2.72, 10.49, 2.38], [4.68, 7.56, 9.78], [1.16, 10.89, 0.0], [5.39, 10.64, 3.04], [9.97, 2.68, 5.31], [9.94, 4.73, 0.57], [9.45, 10.46, 11.0], [7.44, 0.25, 1.15], [4.44, 8.5, 1.27], [10.59, 7.25, 7.17], [0.93, 3.2, 10.82], [6.78, 8.97, 10.66], [10.77, 5.47, 4.95], [0.03, 6.59, 10.03], [8.95, 1.22, 3.28], [6.48, 2.32, 2.74], [4.62, 1.33, 1.02], [4.18, 8.49, 4.28], [6.32, 7.53, 5.98], [1.38, 1.66, 4.83], [8.91, 3.15, 9.62], [0.03, 10.45, 7.53], [4.59, 2.52, 4.93], [3.92, 3.47, 7.33], [10.57, 0.11, 5.19], [6.15, 4.62, 5.75], [7.79, 0.25, 5.77], [8.73, 4.55, 6.67], [8.55, 9.46, 8.09]], "Ta": [[9.18, 10.67, 6.86], [7.53, 2.03, 8.89], [1.19, 0.44, 6.35], [7.33, 5.96, 6.33], [0.61, 3.84, 1.47], [10.69, 1.81, 3.75]]}}, "density": {"method": "The volume that VASP's r²SCAN+rVV10 gave after the learned potential's quench.", "known_error": "It was 4% from the measured density (root mean square) in 45 oxide glasses and dense films.", "g_per_cm3": 5.39}, "thermal_conductivity": {"method": "Calculated by the harmonic theory of Allen and Feldman, in r²SCAN+rVV10 without spin, by our plane-wave PAW DFT code. That relaxed the cell's atoms again at its volume, to 0.003 eV/Å, and found its force constants by perturbation theory, at 500 eV and Γ. They were interpolated to 4×4×4 wavevectors, with the long-ranged forces of the Born charges. A mode's diffusivity sums its couplings to the others by the heat flux, and we gave that sum's delta function a Gaussian's standard deviation of 1.1 meV, which is four spacings of the lower half of the modes. The modes have Bose–Einstein statistics, and the structure is frozen at every temperature. Anharmonicity, the long free paths of sound waves, any electrons' heat and a film's interfaces are left out.", "known_error": "It usually reads low, and it failed its check on films. For about 55 bulk oxide glasses at room temperature, it gave a median 0.8 of the measured value, and 0.65 to 1.1 for eight in ten. About a quarter of those were measured as diffusivities, which we multiplied by our own heat capacities. For 19 oxide and nitride films the median was 0.8 too, but that range was 0.5 to 1.6, and it predicted the changes between one laboratory's films no better than assuming none. In–Zn and In–Ga–Zn oxides read 0.45 to 0.75, and no oxide of Hf or Zr could be checked. Other temperatures are nearly unchecked, and the cold values can be much lower still, as Si₃N₄'s was at 100 K.", "at_300_k_w_per_m_k": 0.772, "along_x_y_and_z_at_300_k_w_per_m_k": [0.802, 0.769, 0.746], "by_temperature_w_per_m_k": {"100 K": 0.369, "150 K": 0.521, "200 K": 0.633, "250 K": 0.714, "300 K": 0.772, "400 K": 0.847, "500 K": 0.889, "600 K": 0.915}}, "dielectric_response": {"method": "Perturbation theory in r²SCAN+rVV10 by our DFT code, on a shifted 2×2×2 mesh, with the ions' part from the harmonic modes at Γ. One soft mode can dominate that part in a cell.", "known_error": "These weren't themselves checked against measurements. In 356 oxide cells both constants were a median 2% above those of a method in VASP, whose static constant erred by about 25% against measured oxides. That one was 1.6 to 1.8 times too high for five of nine films with much La or Zr, and only 0.4 to 0.6 of the four highest measured constants, those of Nb₂O₅, SrTa₂O₆, LaLuO₃ and a bismuth borate.", "electronic_dielectric_constant": 3.56, "static_dielectric_constant": 14.6, "mean_born_charges_e": {"Al": 2.79, "La": 4.09, "O": -2.16, "Ta": 4.98}}, "run_times": ["r²SCAN+rVV10 relaxation, perturbation theory with a field and Allen–Feldman sums in our DFT code (101 atoms): 542 s on 16 vCPUs (AMD EPYC)."]}